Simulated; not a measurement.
{"formula": "Ba4RhIr2O10", "space_group": "Cmc2_1", "property": "band gap and magnetic moments under pressure", "method": {"name": "r²SCAN, from cells of slightly less and more volume with the shape and atoms relaxed, at 0 K", "program": "dft", "known_error": "In our tests of r²SCAN on nine mostly stiff crystals without moments, the gap's dE/d ln V was on average 1.0 eV from the measured one and its dE/dP 7 meV per GPa, though a soft crystal's error per GPa can be many times that, and those tests say nothing of a magnet's slopes."}, "notes": ["The remaining notes are on the crystal's structure and ground state.", "The ground state's band edges weren't searched for again with spin–orbit coupling, so its gap with that may be too wide. The ground state's two gaps alone don't show whether spin–orbit coupling has inverted the bands.", "The magnetic orders were compared without spin–orbit coupling, which is strong on Ir, and can change which is lowest.", "r²SCAN can choose the wrong magnetic order, or give one to a crystal that really has none."], "caution": "Some of these results are doubtful; see the notes after them.", "structure": {"cell": {"a": 5.778, "b": 13.245, "c": 13.234}, "sites": [["Ba", "4a", 0, 0.0051, 0], ["Ba", "4a", 0, 0.2113, 0.2392], ["Ba", "4a", 0, 0.2894, 0.5194], ["Ba", "4a", 0, 0.4917, 0.7603], ["Rh", "4a", 0, 0.3724, 0.03], ["Ir", "4a", 0, 0.13, 0.7329], ["Ir", "4a", 0, 0.2495, 0.8807], ["O", "4a", 0, 0.0173, 0.2208], ["O", "4a", 0, 0.2106, 0.0275], ["O", "4a", 0, 0.2896, 0.7319], ["O", "4a", 0, 0.4795, 0.5421], ["O", "8b", 0.229, 0.1365, 0.848], ["O", "8b", 0.2286, 0.3602, 0.9136], ["O", "8b", 0.2456, 0.1427, 0.6329]], "relaxed_in": "r²SCAN", "starting_structure": "a guess, made by putting other elements into another crystal's structure, and relaxing or resizing it with learned potentials"}, "values": {"gap_slope_with_pressure_meV_per_GPa": 3.1, "gap_slope_with_log_volume_eV": -0.33, "least_direct_gap_slope_with_log_volume_eV": -0.82, "log_moment_slope_with_log_volume": 0.43, "hydrostatic_bulk_modulus_GPa": 105}, "ground_state": {"method": "r²SCAN", "program": "dft", "energy_above_hull_meV_per_atom": 0, "band_gap_eV": 0.26, "band_gap_with_spin_orbit_eV": 0.23, "magnetic_order": "ferromagnetic", "kind_of_order_is_decided_in_this_method": false}, "notes_on_the_results": {"notes": ["With 1% less and more volume (steps of 0.01 in ln V), and the shape and atoms relaxed, in the same magnetic order, the pressure changes by +1.08 and −1.02 GPa, which is a bulk modulus of 105 GPa. Each 1% of volume changes a by 0.32%, b by 0.27% and c by 0.41%.", "The r²SCAN gap changes by +3 meV when squeezed and by −3 meV when stretched, so dE/d ln V is −0.33 eV and dE/dP is 3.1 meV per GPa.", "The least direct gap changes by +8 meV when squeezed and by −9 meV when stretched, so its dE/d ln V is −0.82 eV and its dE/dP is 7.8 meV per GPa.", "The integral of the spin density's size, which is 0.07 μB per atom, changes by −0.44% when squeezed and by +0.42% when stretched, so d ln m/d ln V is 0.43. The net moment doesn't change.", "A slope of under 1 eV in the volume is within the method's error, so even its sign is unsure.", "Spin–orbit coupling may invert the bands, and these values, which leave it out, could then be far off.", "The remaining notes are on the crystal's structure and ground state.", "The crystal's relaxation began in space group Cc with 34 atoms in the primitive cell, and ended within 0.03 Å of the higher symmetry of space group Cmc2_1.", "The magnetic order is undecided, since the lowest states are too close to rank with confidence.", "Without a U, the gap in r²SCAN of a compound with moments on an open d shell can be several times too narrow."]}, "run_times": {"this_property": ["r²SCAN relaxation in a fixed cell, 7 runs (34 atoms, 80 k-points, spin-polarised): from 47 s (1 step) to 7.3 min (6 steps) on 16 vCPUs, summing to 23 min.", "r²SCAN single point with band energies, 3 runs (34 atoms, 80 k-points, bands at 76 k-points, spin-polarised): 1.7 to 3.5 min each on 16 vCPUs, summing to 7.2 min.", "Together these used 8.1 vCPU-hours."]}}